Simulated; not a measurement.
{"formula": "K2AuInI6", "space_group": "R3", "property": "electric field gradients and quadrupole couplings", "method": {"name": "r²SCAN+rVV10", "program": "dft", "known_error": "These runs use's own PAW data, which differ from the ground state's."}, "notes": ["The gradients are for atoms at rest. Vzz is the tensor's principal value of largest size. A coupling is the size of eQVzz/h, for the isotope's tabulated quadrupole moment Q (Stone, IAEA, INDC(NDS)-0833, 2021). A site's number counts its element's sites in the structure's order.", "Spin–orbit coupling is left out, which can move the gradients at and beside Au, In and I. In our tests it moved some heavy elements' by next to nothing, and Bi's in Bi₂Se₃ by over half.", "The remaining notes are on the crystal's structure and ground state.", "In our tests on compounds of Rh, Ir, Pd, Pt or Au with oxygen or a halogen, the gap in r²SCAN+rVV10 was typically 30 to 50% narrower than HSE06's, which may itself be too wide.", "With spin–orbit coupling a gap in r²SCAN+rVV10 is usually too narrow, so it needn't be nearer the real one than the gap without."], "caution": "The crystal's structure or ground state is in some doubt; see the notes after the results.", "structure": {"cell": {"a": 8.254, "c": 19.897}, "sites": [["K", "3a", 0, 0, 0], ["K", "3a", 0, 0, 0.4762], ["Au", "3a", 0, 0, 0.1804], ["In", "3a", 0, 0, 0.7509], ["I", "9b", 0.0292, 0.6066, 0.5191], ["I", "9b", 0.0861, 0.3368, 0.3461]], "relaxed_in": "r²SCAN+rVV10", "starting_structure": "a calculated one from the Alexandria database"}, "values": {"sites": {"K1": {"Vzz_1e21_V_per_m2": 0.99, "asymmetry": 0.0, "isotope": "39K", "quadrupole_coupling_size_MHz": 1.45, "highest_NQR_line_MHz": 0.725}, "K2": {"Vzz_1e21_V_per_m2": 0.54, "asymmetry": 0.0, "isotope": "39K", "quadrupole_coupling_size_MHz": 0.793, "highest_NQR_line_MHz": 0.396}, "Au": {"Vzz_1e21_V_per_m2": 42.8, "asymmetry": 0.0, "Vzz_axis": "along c", "isotope": "197Au", "quadrupole_coupling_size_MHz": 566, "highest_NQR_line_MHz": 283}, "In": {"Vzz_1e21_V_per_m2": 3.14, "asymmetry": 0.0, "isotope": "115In", "quadrupole_coupling_size_MHz": 58.7, "highest_NQR_line_MHz": 9.78}, "I1": {"Vzz_1e21_V_per_m2": 41.4, "asymmetry": 0.61, "isotope": "127I", "quadrupole_coupling_size_MHz": 688, "highest_NQR_line_MHz": 194}, "I2": {"Vzz_1e21_V_per_m2": 44.8, "asymmetry": 0.02, "isotope": "127I", "quadrupole_coupling_size_MHz": 746, "highest_NQR_line_MHz": 224}}}, "ground_state": {"method": "r²SCAN+rVV10", "program": "dft", "energy_above_hull_meV_per_atom": 72, "magnetic_order": "none"}, "notes_on_the_results": {"notes": ["By Löwdin's projections in the DFT code, Au's d orbitals hold 9.85 electrons, and dxy + dx²−y² − (dxz + dyz)/2 − dz² is +0.01, with z along the axis of Vzz. These counts move charge from anions to cations, so they compare only between sites with like neighbours, and to about 0.03 electron. A positive imbalance makes Vzz more positive, but uneven p orbitals, which aren't counted, often outweigh it.", "The gradient at Au is less sure than the known error says. Those of linear gold(I) were 11 to 38% too small, and those of square-planar gold(III) up to 1.9 mm/s off, most of all where the measured one is near zero.", "The remaining notes are on the crystal's structure and ground state.", "The crystal's relaxation moved far from the starting structure."]}, "run_times": {"this_property": ["r²SCAN+rVV10 single point with electric field gradients (10 atoms, 5×5×5 k-mesh): 42 s on 4 vCPUs (Intel Xeon).", "r²SCAN+rVV10 single point (10 atoms, 5×5×5 k-mesh): 82 s on 4 vCPUs (Intel Xeon).", "Together these used 8.3 vCPU-minutes."]}}